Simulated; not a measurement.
{"series": "interstitial Si in a stack of SiO₂ on strained Si₀.₇₅Ge₀.₂₅(001), by its depth at interface 2, strained Si₀.₇₅Ge₀.₂₅(001) under SiO₂", "what_changes": "its depth, and with it the local bonds and strain, and the potential of any built-in field, which in a glass is an accident of this small cell", "about": "These values are gathered from the members' own records, and the series may have further members that aren't given here. A pair of members is compared in the methods that have both. The methods disagree on it if two put it in opposite orders, each by more than any stated margin, and it's otherwise too close to tell if one is within that margin. Signs are counted likewise. A percentage is null where the mean size is within the margin. Agreement between methods doesn't show that they're right.", "quantities": [{"quantity": "the formation energy of charge 0, in eV, with atoms exchanged with their elements", "methods_and_checks": ["Plane-wave PAW DFT, with waves that fade out about a cutoff of 510 eV and end at 561, the one k-point (¼, ¼, ¼) and 0.01 eV of Gaussian smearing. The meta-GGA r²SCAN and the screened hybrid HSE06 each relaxed all the atoms, at a fixed lattice. Each cell is a periodic stack of 200 to 350 atoms or so, and a charge's images are corrected for in a model of layered dielectrics. Each charge has the lowest form that a search found near that site with the charge kept at the defect. Where a level lies outside the stack's gap, one of its charges is only metastable, and may lie several eV over a form that gives its carrier to the bands. A layer's band edges are calculated apart, in the same functional on a k-mesh, and lined up by the potential at its inner atoms. They are the bulk material's, and lack a thin layer's confinement, though a monolayer's are those of the lone sheet. A crystal's have r²SCAN's shift from spin–orbit coupling, which nothing else has, and a glass's lie in the tails of its bands. Against 10 measured levels of dangling bonds at Si and SiC under SiO₂, HSE06 was 0.58 eV off on average (28% of the gap). That failed our check, as it did no better between like cases than predicting no change. On Si its +1/0 levels were on average 0.31 eV too low (28%), and its 0/−1 levels 0.13 eV too high (12%). On SiC those of a C adatom over a second-layer C, which may not be the measured centre, were 2.01 eV too high (62%). Against 46 measured levels of main-group defects in bulk crystals, placed in the middle of such stacks' channels, HSE06 gave a value for 43, and was 0.13 eV off on average (7% of the gap). That missed our marks, but beat predicting no change between like cases. Against 24 measured levels of transition metals placed likewise, HSE06 was 0.18 eV off on average (13% of the gap). That passed our check. Against 9 measured levels in insulators, which are less surely assigned, HSE06 gave a value for 7, and was 0.54 eV off on average (8% of the insulator's calculated gap), mostly too low. That missed our marks, but beat predicting no change between like cases. Against 36 measured valence offsets at insulators, HSE06 was 0.73 eV off on average (36% of their size), mostly too low. That missed our marks, but beat predicting no change between like cases. HSE06's isotropic hyperfine couplings were a median of 22% from 9 measured ones. That missed our marks, but beat predicting no change between like cases. On SiO₂ on strained Si₀.₇₅Ge₀.₂₅(001): The disorder of so small a cell leaves a built-in field of about 0.5 V/nm in the film, in HSE06, which shifts its levels with depth. The alloy's order has two planes of pure Si and two of half Ge in turn, which a trend with depth will follow. The three planes beside interface 2 have no Ge."], "members": [{"member": "4.3 Å into the amorphous SiO₂ from interface 1, strained Si₀.₇₅Ge₀.₂₅(001) under SiO₂ (started beside O182)", "note": "Its own record counts from the other face of Si₀.₇₅Ge₀.₂₅, whose edge differs by +0.08 eV in HSE06.", "HSE06": 3.22, "HISS": 3.4, "r²SCAN": 3.14}, {"member": "1.2 Å into the amorphous SiO₂ from interface 2, strained Si₀.₇₅Ge₀.₂₅(001) under SiO₂ (started beside O189)", "note": "In HSE06 these atoms have left their sites in the clean stack, by up to 2.5 Å: in charge 0, O184. The energies and levels of such a charge include that rearrangement. In HSE06's charge 0 the added atom has pushed one of the stack's own over 2 Å away. The place given is the added atom's, and the trap may lie several Å from it.", "HSE06": 1.68, "HISS": 1.69, "r²SCAN": 1.65}, {"member": "0.9 Å into the amorphous SiO₂ from interface 2, strained Si₀.₇₅Ge₀.₂₅(001) under SiO₂ (started beside O205)", "note": "In HSE06 these atoms have left their sites in the clean stack, by up to 2.4 Å: in charge +2, +1 and 0, O205. The energies and levels of such a charge include that rearrangement. In HSE06's charge 0 the added atom has pushed one of the stack's own over 2 Å away. The place given is the added atom's, and the trap may lie several Å from it. A cell of twice the area moves HSE06's energy of charge 0 by -0.24 eV, so the values aren't converged to better than that.", "HSE06": 1.93, "HISS": 1.95, "r²SCAN": 1.81}, {"member": "0.0 Å into the amorphous SiO₂ from interface 2, strained Si₀.₇₅Ge₀.₂₅(001) under SiO₂ (started beside Si3)", "note": "A cell of twice the area moves HSE06's energy of charge −2 by +0.21 eV, so the values aren't converged to better than that.", "HSE06": 3.17, "HISS": 3.32, "r²SCAN": 3.05}, {"member": "6.9 Å into the Si₀.₇₅Ge₀.₂₅ from interface 2, strained Si₀.₇₅Ge₀.₂₅(001) under SiO₂ (started beside Si56)", "note": "In HSE06's charge 0 the added atom has displaced one of the stack's own, which leaves Si56 as the interstitial. The place given is that one's, but the near atoms are centred on the added atom. In HSE06's charge +2, +1, −1 and −2 the added atom has pushed one of the stack's own over 2 Å away. The place given is the added atom's, and the trap may lie several Å from it. A cell of twice the area moves HSE06's energy of charge −1 by +0.25 eV and −2 by +0.30 eV, so the values aren't converged to better than that.", "HSE06": 3.91, "HISS": 4.41, "r²SCAN": 3.9}], "agreement": {"margin": 0.05, "all methods": {"on_each_member's_sign": {"agree": 5, "disagree": 0}, "on_each_pair's_order": {"agree": 9, "disagree": 0, "too_close_to_tell": 1}}, "HISS against HSE06": {"on_each_member's_sign": {"agree": 5, "disagree": 0}, "on_each_pair's_order": {"agree": 9, "disagree": 0, "too_close_to_tell": 1}, "mean_difference": 0.172, "mean_absolute_difference_as_percent_of_the_mean_size": 6.2, "mean_absolute_difference_in_changes_between_members_as_percent_of_their_mean_size": 19.8}, "r²SCAN against HSE06": {"on_each_member's_sign": {"agree": 5, "disagree": 0}, "on_each_pair's_order": {"agree": 9, "disagree": 0, "too_close_to_tell": 1}, "mean_difference": -0.072, "mean_absolute_difference_as_percent_of_the_mean_size": 2.6, "mean_absolute_difference_in_changes_between_members_as_percent_of_their_mean_size": 5.4}}}, {"quantity": "the level +1/0, in eV over the valence edge of Si₀.₇₅Ge₀.₂₅", "methods_and_checks": ["Plane-wave PAW DFT, with waves that fade out about a cutoff of 510 eV and end at 561, the one k-point (¼, ¼, ¼) and 0.01 eV of Gaussian smearing. The meta-GGA r²SCAN and the screened hybrid HSE06 each relaxed all the atoms, at a fixed lattice. Each cell is a periodic stack of 200 to 350 atoms or so, and a charge's images are corrected for in a model of layered dielectrics. Each charge has the lowest form that a search found near that site with the charge kept at the defect. Where a level lies outside the stack's gap, one of its charges is only metastable, and may lie several eV over a form that gives its carrier to the bands. A layer's band edges are calculated apart, in the same functional on a k-mesh, and lined up by the potential at its inner atoms. They are the bulk material's, and lack a thin layer's confinement, though a monolayer's are those of the lone sheet. A crystal's have r²SCAN's shift from spin–orbit coupling, which nothing else has, and a glass's lie in the tails of its bands. Against 10 measured levels of dangling bonds at Si and SiC under SiO₂, HSE06 was 0.58 eV off on average (28% of the gap). That failed our check, as it did no better between like cases than predicting no change. On Si its +1/0 levels were on average 0.31 eV too low (28%), and its 0/−1 levels 0.13 eV too high (12%). On SiC those of a C adatom over a second-layer C, which may not be the measured centre, were 2.01 eV too high (62%). Against 46 measured levels of main-group defects in bulk crystals, placed in the middle of such stacks' channels, HSE06 gave a value for 43, and was 0.13 eV off on average (7% of the gap). That missed our marks, but beat predicting no change between like cases. Against 24 measured levels of transition metals placed likewise, HSE06 was 0.18 eV off on average (13% of the gap). That passed our check. Against 9 measured levels in insulators, which are less surely assigned, HSE06 gave a value for 7, and was 0.54 eV off on average (8% of the insulator's calculated gap), mostly too low. That missed our marks, but beat predicting no change between like cases. Against 36 measured valence offsets at insulators, HSE06 was 0.73 eV off on average (36% of their size), mostly too low. That missed our marks, but beat predicting no change between like cases. HSE06's isotropic hyperfine couplings were a median of 22% from 9 measured ones. That missed our marks, but beat predicting no change between like cases. On SiO₂ on strained Si₀.₇₅Ge₀.₂₅(001): The disorder of so small a cell leaves a built-in field of about 0.5 V/nm in the film, in HSE06, which shifts its levels with depth. The alloy's order has two planes of pure Si and two of half Ge in turn, which a trend with depth will follow. The three planes beside interface 2 have no Ge."], "members": [{"member": "in charge +1, 5.8 Å into the amorphous SiO₂ from interface 1, strained Si₀.₇₅Ge₀.₂₅(001) under SiO₂; in charge 0, 4.3 Å into the amorphous SiO₂ from interface 1, strained Si₀.₇₅Ge₀.₂₅(001) under SiO₂ (started beside O182)", "note": "Its own record counts from the other face of Si₀.₇₅Ge₀.₂₅, whose edge differs by +0.08 eV in HSE06.", "HSE06": -0.42, "HISS": -0.15, "TASK": -1.23, "r²SCAN": -0.63}, {"member": "in charge +1, 1.4 Å into the amorphous SiO₂ from interface 2, strained Si₀.₇₅Ge₀.₂₅(001) under SiO₂; in charge 0, 1.2 Å into the amorphous SiO₂ from interface 2, strained Si₀.₇₅Ge₀.₂₅(001) under SiO₂ (started beside O189)", "note": "In HSE06 these two charges are never the lowest together. In HSE06 these atoms have left their sites in the clean stack, by up to 2.5 Å: in charge 0, O184. The energies and levels of such a charge include that rearrangement. In HSE06's charge 0 the added atom has pushed one of the stack's own over 2 Å away. The place given is the added atom's, and the trap may lie several Å from it."}, {"member": "in charge +1, 1.0 Å into the amorphous SiO₂ from interface 2, strained Si₀.₇₅Ge₀.₂₅(001) under SiO₂; in charge 0, 0.9 Å into the amorphous SiO₂ from interface 2, strained Si₀.₇₅Ge₀.₂₅(001) under SiO₂ (started beside O205)", "note": "In HSE06 these two charges are never the lowest together. In HSE06 these atoms have left their sites in the clean stack, by up to 2.4 Å: in charge +2, +1 and 0, O205. The energies and levels of such a charge include that rearrangement. In HSE06's charge 0 the added atom has pushed one of the stack's own over 2 Å away. The place given is the added atom's, and the trap may lie several Å from it. A cell of twice the area moves HSE06's energy of charge 0 by -0.24 eV, so the values aren't converged to better than that.", "HSE06": -1.67, "HISS": -1.55, "TASK": -2.17, "r²SCAN": -1.88}, {"member": "in charge +1, 1.9 Å into the Si₀.₇₅Ge₀.₂₅ from interface 2, strained Si₀.₇₅Ge₀.₂₅(001) under SiO₂; in charge 0, 0.0 Å into the amorphous SiO₂ from interface 2, strained Si₀.₇₅Ge₀.₂₅(001) under SiO₂ (started beside Si3)", "note": "In HSE06 these two charges are never the lowest together. A cell of twice the area moves HSE06's energy of charge −2 by +0.21 eV, so the values aren't converged to better than that.", "HSE06": -0.37, "HISS": -0.49, "TASK": -0.54, "r²SCAN": -0.59}, {"member": "in charge +1, 8.9 Å into the Si₀.₇₅Ge₀.₂₅ from interface 2, strained Si₀.₇₅Ge₀.₂₅(001) under SiO₂; in charge 0, 6.9 Å into the Si₀.₇₅Ge₀.₂₅ from interface 2, strained Si₀.₇₅Ge₀.₂₅(001) under SiO₂ (started beside Si56)", "note": "In HSE06 these two charges are never the lowest together. In HSE06's charge 0 the added atom has displaced one of the stack's own, which leaves Si56 as the interstitial. The place given is that one's, but the near atoms are centred on the added atom. In HSE06's charge +2, +1, −1 and −2 the added atom has pushed one of the stack's own over 2 Å away. The place given is the added atom's, and the trap may lie several Å from it. A cell of twice the area moves HSE06's energy of charge −1 by +0.25 eV and −2 by +0.30 eV, so the values aren't converged to better than that.", "HSE06": 0.16, "HISS": 0.35, "TASK": 0.06, "r²SCAN": 0.1}]}, {"quantity": "the formation energy of charge +1, in eV, with atoms exchanged with their elements and the Fermi level at the valence edge of Si₀.₇₅Ge₀.₂₅", "methods_and_checks": ["Plane-wave PAW DFT, with waves that fade out about a cutoff of 510 eV and end at 561, the one k-point (¼, ¼, ¼) and 0.01 eV of Gaussian smearing. The meta-GGA r²SCAN and the screened hybrid HSE06 each relaxed all the atoms, at a fixed lattice. Each cell is a periodic stack of 200 to 350 atoms or so, and a charge's images are corrected for in a model of layered dielectrics. Each charge has the lowest form that a search found near that site with the charge kept at the defect. Where a level lies outside the stack's gap, one of its charges is only metastable, and may lie several eV over a form that gives its carrier to the bands. A layer's band edges are calculated apart, in the same functional on a k-mesh, and lined up by the potential at its inner atoms. They are the bulk material's, and lack a thin layer's confinement, though a monolayer's are those of the lone sheet. A crystal's have r²SCAN's shift from spin–orbit coupling, which nothing else has, and a glass's lie in the tails of its bands. Against 10 measured levels of dangling bonds at Si and SiC under SiO₂, HSE06 was 0.58 eV off on average (28% of the gap). That failed our check, as it did no better between like cases than predicting no change. On Si its +1/0 levels were on average 0.31 eV too low (28%), and its 0/−1 levels 0.13 eV too high (12%). On SiC those of a C adatom over a second-layer C, which may not be the measured centre, were 2.01 eV too high (62%). Against 46 measured levels of main-group defects in bulk crystals, placed in the middle of such stacks' channels, HSE06 gave a value for 43, and was 0.13 eV off on average (7% of the gap). That missed our marks, but beat predicting no change between like cases. Against 24 measured levels of transition metals placed likewise, HSE06 was 0.18 eV off on average (13% of the gap). That passed our check. Against 9 measured levels in insulators, which are less surely assigned, HSE06 gave a value for 7, and was 0.54 eV off on average (8% of the insulator's calculated gap), mostly too low. That missed our marks, but beat predicting no change between like cases. Against 36 measured valence offsets at insulators, HSE06 was 0.73 eV off on average (36% of their size), mostly too low. That missed our marks, but beat predicting no change between like cases. HSE06's isotropic hyperfine couplings were a median of 22% from 9 measured ones. That missed our marks, but beat predicting no change between like cases. On SiO₂ on strained Si₀.₇₅Ge₀.₂₅(001): The disorder of so small a cell leaves a built-in field of about 0.5 V/nm in the film, in HSE06, which shifts its levels with depth. The alloy's order has two planes of pure Si and two of half Ge in turn, which a trend with depth will follow. The three planes beside interface 2 have no Ge."], "members": [{"member": "5.8 Å into the amorphous SiO₂ from interface 1, strained Si₀.₇₅Ge₀.₂₅(001) under SiO₂ (started beside O182)", "note": "Its own record counts from the other face of Si₀.₇₅Ge₀.₂₅, whose edge differs by +0.08 eV in HSE06.", "HSE06": 3.65, "HISS": 3.56, "r²SCAN": 3.77}, {"member": "1.4 Å into the amorphous SiO₂ from interface 2, strained Si₀.₇₅Ge₀.₂₅(001) under SiO₂ (started beside O189)", "note": "In HSE06 these atoms have left their sites in the clean stack, by up to 2.5 Å: in charge 0, O184. The energies and levels of such a charge include that rearrangement. In HSE06's charge 0 the added atom has pushed one of the stack's own over 2 Å away. The place given is the added atom's, and the trap may lie several Å from it.", "HSE06": 3.43, "HISS": 3.32, "r²SCAN": 3.55}, {"member": "1.0 Å into the amorphous SiO₂ from interface 2, strained Si₀.₇₅Ge₀.₂₅(001) under SiO₂ (started beside O205)", "note": "In HSE06 these atoms have left their sites in the clean stack, by up to 2.4 Å: in charge +2, +1 and 0, O205. The energies and levels of such a charge include that rearrangement. In HSE06's charge 0 the added atom has pushed one of the stack's own over 2 Å away. The place given is the added atom's, and the trap may lie several Å from it. A cell of twice the area moves HSE06's energy of charge 0 by -0.24 eV, so the values aren't converged to better than that.", "HSE06": 3.6, "HISS": 3.5, "r²SCAN": 3.68}, {"member": "1.9 Å into the Si₀.₇₅Ge₀.₂₅ from interface 2, strained Si₀.₇₅Ge₀.₂₅(001) under SiO₂ (started beside Si3)", "note": "A cell of twice the area moves HSE06's energy of charge −2 by +0.21 eV, so the values aren't converged to better than that.", "HSE06": 3.54, "HISS": 3.81, "r²SCAN": 3.64}, {"member": "8.9 Å into the Si₀.₇₅Ge₀.₂₅ from interface 2, strained Si₀.₇₅Ge₀.₂₅(001) under SiO₂ (started beside Si56)", "note": "In HSE06's charge 0 the added atom has displaced one of the stack's own, which leaves Si56 as the interstitial. The place given is that one's, but the near atoms are centred on the added atom. In HSE06's charge +2, +1, −1 and −2 the added atom has pushed one of the stack's own over 2 Å away. The place given is the added atom's, and the trap may lie several Å from it. A cell of twice the area moves HSE06's energy of charge −1 by +0.25 eV and −2 by +0.30 eV, so the values aren't converged to better than that.", "HSE06": 3.75, "HISS": 4.05, "r²SCAN": 3.8}], "agreement": {"margin": 0.05, "all methods": {"on_each_member's_sign": {"agree": 5, "disagree": 0}, "on_each_pair's_order": {"agree": 6, "disagree": 2, "too_close_to_tell": 2}}, "HISS against HSE06": {"on_each_member's_sign": {"agree": 5, "disagree": 0}, "on_each_pair's_order": {"agree": 7, "disagree": 2, "too_close_to_tell": 1}, "mean_difference": 0.054, "mean_absolute_difference_as_percent_of_the_mean_size": 4.8, "mean_absolute_difference_in_changes_between_members_as_percent_of_their_mean_size": 158.7}, "r²SCAN against HSE06": {"on_each_member's_sign": {"agree": 5, "disagree": 0}, "on_each_pair's_order": {"agree": 7, "disagree": 0, "too_close_to_tell": 3}, "mean_difference": 0.094, "mean_absolute_difference_as_percent_of_the_mean_size": 2.6, "mean_absolute_difference_in_changes_between_members_as_percent_of_their_mean_size": 24.0}}}, {"quantity": "the level +2/+1, in eV over the valence edge of Si₀.₇₅Ge₀.₂₅", "methods_and_checks": ["Plane-wave PAW DFT, with waves that fade out about a cutoff of 510 eV and end at 561, the one k-point (¼, ¼, ¼) and 0.01 eV of Gaussian smearing. The meta-GGA r²SCAN and the screened hybrid HSE06 each relaxed all the atoms, at a fixed lattice. Each cell is a periodic stack of 200 to 350 atoms or so, and a charge's images are corrected for in a model of layered dielectrics. Each charge has the lowest form that a search found near that site with the charge kept at the defect. Where a level lies outside the stack's gap, one of its charges is only metastable, and may lie several eV over a form that gives its carrier to the bands. A layer's band edges are calculated apart, in the same functional on a k-mesh, and lined up by the potential at its inner atoms. They are the bulk material's, and lack a thin layer's confinement, though a monolayer's are those of the lone sheet. A crystal's have r²SCAN's shift from spin–orbit coupling, which nothing else has, and a glass's lie in the tails of its bands. Against 10 measured levels of dangling bonds at Si and SiC under SiO₂, HSE06 was 0.58 eV off on average (28% of the gap). That failed our check, as it did no better between like cases than predicting no change. On Si its +1/0 levels were on average 0.31 eV too low (28%), and its 0/−1 levels 0.13 eV too high (12%). On SiC those of a C adatom over a second-layer C, which may not be the measured centre, were 2.01 eV too high (62%). Against 46 measured levels of main-group defects in bulk crystals, placed in the middle of such stacks' channels, HSE06 gave a value for 43, and was 0.13 eV off on average (7% of the gap). That missed our marks, but beat predicting no change between like cases. Against 24 measured levels of transition metals placed likewise, HSE06 was 0.18 eV off on average (13% of the gap). That passed our check. Against 9 measured levels in insulators, which are less surely assigned, HSE06 gave a value for 7, and was 0.54 eV off on average (8% of the insulator's calculated gap), mostly too low. That missed our marks, but beat predicting no change between like cases. Against 36 measured valence offsets at insulators, HSE06 was 0.73 eV off on average (36% of their size), mostly too low. That missed our marks, but beat predicting no change between like cases. HSE06's isotropic hyperfine couplings were a median of 22% from 9 measured ones. That missed our marks, but beat predicting no change between like cases. On SiO₂ on strained Si₀.₇₅Ge₀.₂₅(001): The disorder of so small a cell leaves a built-in field of about 0.5 V/nm in the film, in HSE06, which shifts its levels with depth. The alloy's order has two planes of pure Si and two of half Ge in turn, which a trend with depth will follow. The three planes beside interface 2 have no Ge."], "members": [{"member": "in charge +2, 6.1 Å into the amorphous SiO₂ from interface 2, strained Si₀.₇₅Ge₀.₂₅(001) under SiO₂; in charge +1, 5.8 Å into the amorphous SiO₂ from interface 1, strained Si₀.₇₅Ge₀.₂₅(001) under SiO₂ (started beside O182)", "note": "Its own record counts from the other face of Si₀.₇₅Ge₀.₂₅, whose edge differs by +0.08 eV in HSE06.", "HSE06": -1.36, "HISS": -1.37, "TASK": -1.61, "r²SCAN": -1.66}, {"member": "in charge +2, 1.5 Å into the amorphous SiO₂ from interface 2, strained Si₀.₇₅Ge₀.₂₅(001) under SiO₂; in charge +1, 1.4 Å into the amorphous SiO₂ from interface 2, strained Si₀.₇₅Ge₀.₂₅(001) under SiO₂ (started beside O189)", "note": "In HSE06 these two charges are never the lowest together. In HSE06 these atoms have left their sites in the clean stack, by up to 2.5 Å: in charge 0, O184. The energies and levels of such a charge include that rearrangement. In HSE06's charge 0 the added atom has pushed one of the stack's own over 2 Å away. The place given is the added atom's, and the trap may lie several Å from it.", "HSE06": 0.13, "HISS": 0.23, "TASK": -0.19, "r²SCAN": -0.16}, {"member": "in charge +2, 1.1 Å into the amorphous SiO₂ from interface 2, strained Si₀.₇₅Ge₀.₂₅(001) under SiO₂; in charge +1, 1.0 Å into the amorphous SiO₂ from interface 2, strained Si₀.₇₅Ge₀.₂₅(001) under SiO₂ (started beside O205)", "note": "In HSE06 these two charges are never the lowest together. In HSE06 these atoms have left their sites in the clean stack, by up to 2.4 Å: in charge +2, +1 and 0, O205. The energies and levels of such a charge include that rearrangement. In HSE06's charge 0 the added atom has pushed one of the stack's own over 2 Å away. The place given is the added atom's, and the trap may lie several Å from it. A cell of twice the area moves HSE06's energy of charge 0 by -0.24 eV, so the values aren't converged to better than that.", "HSE06": -0.53, "HISS": -0.45, "TASK": -0.84, "r²SCAN": -0.79}, {"member": "in charge +2, 2.1 Å into the Si₀.₇₅Ge₀.₂₅ from interface 2, strained Si₀.₇₅Ge₀.₂₅(001) under SiO₂; in charge +1, 1.9 Å into the Si₀.₇₅Ge₀.₂₅ from interface 2, strained Si₀.₇₅Ge₀.₂₅(001) under SiO₂ (started beside Si3)", "note": "In HSE06 these two charges are never the lowest together. A cell of twice the area moves HSE06's energy of charge −2 by +0.21 eV, so the values aren't converged to better than that.", "HSE06": 0.11, "HISS": 0.22, "TASK": -0.09, "r²SCAN": -0.09}, {"member": "in charge +2, 8.9 Å into the Si₀.₇₅Ge₀.₂₅ from interface 2, strained Si₀.₇₅Ge₀.₂₅(001) under SiO₂; in charge +1, 8.9 Å into the Si₀.₇₅Ge₀.₂₅ from interface 2, strained Si₀.₇₅Ge₀.₂₅(001) under SiO₂ (started beside Si56)", "note": "In HSE06 these two charges are never the lowest together. In HSE06's charge 0 the added atom has displaced one of the stack's own, which leaves Si56 as the interstitial. The place given is that one's, but the near atoms are centred on the added atom. In HSE06's charge +2, +1, −1 and −2 the added atom has pushed one of the stack's own over 2 Å away. The place given is the added atom's, and the trap may lie several Å from it. A cell of twice the area moves HSE06's energy of charge −1 by +0.25 eV and −2 by +0.30 eV, so the values aren't converged to better than that.", "HSE06": 0.35, "HISS": 0.48, "TASK": 0.1, "r²SCAN": 0.09}], "agreement": {"margin": 0.05, "HISS against HSE06": {"on_each_member's_sign": {"agree": 5, "disagree": 0}, "on_each_pair's_order": {"agree": 9, "disagree": 0, "too_close_to_tell": 1}, "mean_difference": 0.082, "mean_absolute_difference_as_percent_of_the_mean_size": 17.3, "mean_absolute_difference_in_changes_between_members_as_percent_of_their_mean_size": 7.6}, "TASK against HSE06": {"on_each_member's_sign": {"agree": 3, "disagree": 2}, "on_each_pair's_order": {"agree": 9, "disagree": 0, "too_close_to_tell": 1}, "mean_difference": -0.266, "mean_absolute_difference_as_percent_of_the_mean_size": 53.6, "mean_absolute_difference_in_changes_between_members_as_percent_of_their_mean_size": 7.4}, "r²SCAN against HSE06": {"on_each_member's_sign": {"agree": 3, "disagree": 2}, "on_each_pair's_order": {"agree": 9, "disagree": 0, "too_close_to_tell": 1}, "mean_difference": -0.262, "mean_absolute_difference_as_percent_of_the_mean_size": 52.8, "mean_absolute_difference_in_changes_between_members_as_percent_of_their_mean_size": 5.6}}}, {"quantity": "the formation energy of charge +2, in eV, with atoms exchanged with their elements and the Fermi level at the valence edge of Si₀.₇₅Ge₀.₂₅", "methods_and_checks": ["Plane-wave PAW DFT, with waves that fade out about a cutoff of 510 eV and end at 561, the one k-point (¼, ¼, ¼) and 0.01 eV of Gaussian smearing. The meta-GGA r²SCAN and the screened hybrid HSE06 each relaxed all the atoms, at a fixed lattice. Each cell is a periodic stack of 200 to 350 atoms or so, and a charge's images are corrected for in a model of layered dielectrics. Each charge has the lowest form that a search found near that site with the charge kept at the defect. Where a level lies outside the stack's gap, one of its charges is only metastable, and may lie several eV over a form that gives its carrier to the bands. A layer's band edges are calculated apart, in the same functional on a k-mesh, and lined up by the potential at its inner atoms. They are the bulk material's, and lack a thin layer's confinement, though a monolayer's are those of the lone sheet. A crystal's have r²SCAN's shift from spin–orbit coupling, which nothing else has, and a glass's lie in the tails of its bands. Against 10 measured levels of dangling bonds at Si and SiC under SiO₂, HSE06 was 0.58 eV off on average (28% of the gap). That failed our check, as it did no better between like cases than predicting no change. On Si its +1/0 levels were on average 0.31 eV too low (28%), and its 0/−1 levels 0.13 eV too high (12%). On SiC those of a C adatom over a second-layer C, which may not be the measured centre, were 2.01 eV too high (62%). Against 46 measured levels of main-group defects in bulk crystals, placed in the middle of such stacks' channels, HSE06 gave a value for 43, and was 0.13 eV off on average (7% of the gap). That missed our marks, but beat predicting no change between like cases. Against 24 measured levels of transition metals placed likewise, HSE06 was 0.18 eV off on average (13% of the gap). That passed our check. Against 9 measured levels in insulators, which are less surely assigned, HSE06 gave a value for 7, and was 0.54 eV off on average (8% of the insulator's calculated gap), mostly too low. That missed our marks, but beat predicting no change between like cases. Against 36 measured valence offsets at insulators, HSE06 was 0.73 eV off on average (36% of their size), mostly too low. That missed our marks, but beat predicting no change between like cases. HSE06's isotropic hyperfine couplings were a median of 22% from 9 measured ones. That missed our marks, but beat predicting no change between like cases. On SiO₂ on strained Si₀.₇₅Ge₀.₂₅(001): The disorder of so small a cell leaves a built-in field of about 0.5 V/nm in the film, in HSE06, which shifts its levels with depth. The alloy's order has two planes of pure Si and two of half Ge in turn, which a trend with depth will follow. The three planes beside interface 2 have no Ge."], "members": [{"member": "6.1 Å into the amorphous SiO₂ from interface 2, strained Si₀.₇₅Ge₀.₂₅(001) under SiO₂ (started beside O182)", "note": "Its own record counts from the other face of Si₀.₇₅Ge₀.₂₅, whose edge differs by +0.08 eV in HSE06.", "HSE06": 5.02, "HISS": 4.93, "r²SCAN": 5.43}, {"member": "1.5 Å into the amorphous SiO₂ from interface 2, strained Si₀.₇₅Ge₀.₂₅(001) under SiO₂ (started beside O189)", "note": "In HSE06 these atoms have left their sites in the clean stack, by up to 2.5 Å: in charge 0, O184. The energies and levels of such a charge include that rearrangement. In HSE06's charge 0 the added atom has pushed one of the stack's own over 2 Å away. The place given is the added atom's, and the trap may lie several Å from it.", "HSE06": 3.31, "HISS": 3.1, "r²SCAN": 3.7}, {"member": "1.1 Å into the amorphous SiO₂ from interface 2, strained Si₀.₇₅Ge₀.₂₅(001) under SiO₂ (started beside O205)", "note": "In HSE06 these atoms have left their sites in the clean stack, by up to 2.4 Å: in charge +2, +1 and 0, O205. The energies and levels of such a charge include that rearrangement. In HSE06's charge 0 the added atom has pushed one of the stack's own over 2 Å away. The place given is the added atom's, and the trap may lie several Å from it. A cell of twice the area moves HSE06's energy of charge 0 by -0.24 eV, so the values aren't converged to better than that.", "HSE06": 4.13, "HISS": 3.95, "r²SCAN": 4.47}, {"member": "2.1 Å into the Si₀.₇₅Ge₀.₂₅ from interface 2, strained Si₀.₇₅Ge₀.₂₅(001) under SiO₂ (started beside Si3)", "note": "A cell of twice the area moves HSE06's energy of charge −2 by +0.21 eV, so the values aren't converged to better than that.", "HSE06": 3.43, "HISS": 3.59, "r²SCAN": 3.73}, {"member": "8.9 Å into the Si₀.₇₅Ge₀.₂₅ from interface 2, strained Si₀.₇₅Ge₀.₂₅(001) under SiO₂ (started beside Si56)", "note": "In HSE06's charge 0 the added atom has displaced one of the stack's own, which leaves Si56 as the interstitial. The place given is that one's, but the near atoms are centred on the added atom. In HSE06's charge +2, +1, −1 and −2 the added atom has pushed one of the stack's own over 2 Å away. The place given is the added atom's, and the trap may lie several Å from it. A cell of twice the area moves HSE06's energy of charge −1 by +0.25 eV and −2 by +0.30 eV, so the values aren't converged to better than that.", "HSE06": 3.4, "HISS": 3.57, "r²SCAN": 3.72}], "agreement": {"margin": 0.05, "all methods": {"on_each_member's_sign": {"agree": 5, "disagree": 0}, "on_each_pair's_order": {"agree": 7, "disagree": 0, "too_close_to_tell": 3}}, "HISS against HSE06": {"on_each_member's_sign": {"agree": 5, "disagree": 0}, "on_each_pair's_order": {"agree": 9, "disagree": 0, "too_close_to_tell": 1}, "mean_difference": -0.03, "mean_absolute_difference_as_percent_of_the_mean_size": 4.2, "mean_absolute_difference_in_changes_between_members_as_percent_of_their_mean_size": 26.5}, "r²SCAN against HSE06": {"on_each_member's_sign": {"agree": 5, "disagree": 0}, "on_each_pair's_order": {"agree": 7, "disagree": 0, "too_close_to_tell": 3}, "mean_difference": 0.352, "mean_absolute_difference_as_percent_of_the_mean_size": 9.1, "mean_absolute_difference_in_changes_between_members_as_percent_of_their_mean_size": 7.0}}}, {"quantity": "the level +2/0, in eV over the valence edge of Si₀.₇₅Ge₀.₂₅", "methods_and_checks": ["Plane-wave PAW DFT, with waves that fade out about a cutoff of 510 eV and end at 561, the one k-point (¼, ¼, ¼) and 0.01 eV of Gaussian smearing. The meta-GGA r²SCAN and the screened hybrid HSE06 each relaxed all the atoms, at a fixed lattice. Each cell is a periodic stack of 200 to 350 atoms or so, and a charge's images are corrected for in a model of layered dielectrics. Each charge has the lowest form that a search found near that site with the charge kept at the defect. Where a level lies outside the stack's gap, one of its charges is only metastable, and may lie several eV over a form that gives its carrier to the bands. A layer's band edges are calculated apart, in the same functional on a k-mesh, and lined up by the potential at its inner atoms. They are the bulk material's, and lack a thin layer's confinement, though a monolayer's are those of the lone sheet. A crystal's have r²SCAN's shift from spin–orbit coupling, which nothing else has, and a glass's lie in the tails of its bands. Against 10 measured levels of dangling bonds at Si and SiC under SiO₂, HSE06 was 0.58 eV off on average (28% of the gap). That failed our check, as it did no better between like cases than predicting no change. On Si its +1/0 levels were on average 0.31 eV too low (28%), and its 0/−1 levels 0.13 eV too high (12%). On SiC those of a C adatom over a second-layer C, which may not be the measured centre, were 2.01 eV too high (62%). Against 46 measured levels of main-group defects in bulk crystals, placed in the middle of such stacks' channels, HSE06 gave a value for 43, and was 0.13 eV off on average (7% of the gap). That missed our marks, but beat predicting no change between like cases. Against 24 measured levels of transition metals placed likewise, HSE06 was 0.18 eV off on average (13% of the gap). That passed our check. Against 9 measured levels in insulators, which are less surely assigned, HSE06 gave a value for 7, and was 0.54 eV off on average (8% of the insulator's calculated gap), mostly too low. That missed our marks, but beat predicting no change between like cases. Against 36 measured valence offsets at insulators, HSE06 was 0.73 eV off on average (36% of their size), mostly too low. That missed our marks, but beat predicting no change between like cases. HSE06's isotropic hyperfine couplings were a median of 22% from 9 measured ones. That missed our marks, but beat predicting no change between like cases. On SiO₂ on strained Si₀.₇₅Ge₀.₂₅(001): The disorder of so small a cell leaves a built-in field of about 0.5 V/nm in the film, in HSE06, which shifts its levels with depth. The alloy's order has two planes of pure Si and two of half Ge in turn, which a trend with depth will follow. The three planes beside interface 2 have no Ge."], "members": [{"member": "in charge +2, 1.5 Å into the amorphous SiO₂ from interface 2, strained Si₀.₇₅Ge₀.₂₅(001) under SiO₂; in charge 0, 1.2 Å into the amorphous SiO₂ from interface 2, strained Si₀.₇₅Ge₀.₂₅(001) under SiO₂ (started beside O189)", "note": "In HSE06 these atoms have left their sites in the clean stack, by up to 2.5 Å: in charge 0, O184. The energies and levels of such a charge include that rearrangement. In HSE06's charge 0 the added atom has pushed one of the stack's own over 2 Å away. The place given is the added atom's, and the trap may lie several Å from it.", "HSE06": -0.81, "HISS": -0.7, "TASK": -1.3, "r²SCAN": -1.03}, {"member": "in charge +2, 1.1 Å into the amorphous SiO₂ from interface 2, strained Si₀.₇₅Ge₀.₂₅(001) under SiO₂; in charge 0, 0.9 Å into the amorphous SiO₂ from interface 2, strained Si₀.₇₅Ge₀.₂₅(001) under SiO₂ (started beside O205)", "note": "In HSE06 these atoms have left their sites in the clean stack, by up to 2.4 Å: in charge +2, +1 and 0, O205. The energies and levels of such a charge include that rearrangement. In HSE06's charge 0 the added atom has pushed one of the stack's own over 2 Å away. The place given is the added atom's, and the trap may lie several Å from it. A cell of twice the area moves HSE06's energy of charge 0 by -0.24 eV, so the values aren't converged to better than that.", "HSE06": -1.1, "HISS": -1.0, "TASK": -1.51, "r²SCAN": -1.33}, {"member": "in charge +2, 2.1 Å into the Si₀.₇₅Ge₀.₂₅ from interface 2, strained Si₀.₇₅Ge₀.₂₅(001) under SiO₂; in charge 0, 0.0 Å into the amorphous SiO₂ from interface 2, strained Si₀.₇₅Ge₀.₂₅(001) under SiO₂ (started beside Si3)", "note": "A cell of twice the area moves HSE06's energy of charge −2 by +0.21 eV, so the values aren't converged to better than that.", "HSE06": -0.13, "HISS": -0.13, "TASK": -0.31, "r²SCAN": -0.34}, {"member": "in charge +2, 8.9 Å into the Si₀.₇₅Ge₀.₂₅ from interface 2, strained Si₀.₇₅Ge₀.₂₅(001) under SiO₂; in charge 0, 6.9 Å into the Si₀.₇₅Ge₀.₂₅ from interface 2, strained Si₀.₇₅Ge₀.₂₅(001) under SiO₂ (started beside Si56)", "note": "In HSE06's charge 0 the added atom has displaced one of the stack's own, which leaves Si56 as the interstitial. The place given is that one's, but the near atoms are centred on the added atom. In HSE06's charge +2, +1, −1 and −2 the added atom has pushed one of the stack's own over 2 Å away. The place given is the added atom's, and the trap may lie several Å from it. A cell of twice the area moves HSE06's energy of charge −1 by +0.25 eV and −2 by +0.30 eV, so the values aren't converged to better than that.", "HSE06": 0.25, "HISS": 0.42, "TASK": 0.08, "r²SCAN": 0.09}], "agreement": {"margin": 0.05, "HISS against HSE06": {"on_each_member's_sign": {"agree": 4, "disagree": 0}, "on_each_pair's_order": {"agree": 6, "disagree": 0}, "mean_difference": 0.095, "mean_absolute_difference_as_percent_of_the_mean_size": 16.6, "mean_absolute_difference_in_changes_between_members_as_percent_of_their_mean_size": 11.0}, "TASK against HSE06": {"on_each_member's_sign": {"agree": 4, "disagree": 0}, "on_each_pair's_order": {"agree": 6, "disagree": 0}, "mean_difference": -0.312, "mean_absolute_difference_as_percent_of_the_mean_size": 54.6, "mean_absolute_difference_in_changes_between_members_as_percent_of_their_mean_size": 25.2}, "r²SCAN against HSE06": {"on_each_member's_sign": {"agree": 4, "disagree": 0}, "on_each_pair's_order": {"agree": 6, "disagree": 0}, "mean_difference": -0.205, "mean_absolute_difference_as_percent_of_the_mean_size": 35.8, "mean_absolute_difference_in_changes_between_members_as_percent_of_their_mean_size": 4.7}}}, {"quantity": "the level 0/−1, in eV over the valence edge of Si₀.₇₅Ge₀.₂₅", "methods_and_checks": ["Plane-wave PAW DFT, with waves that fade out about a cutoff of 510 eV and end at 561, the one k-point (¼, ¼, ¼) and 0.01 eV of Gaussian smearing. The meta-GGA r²SCAN and the screened hybrid HSE06 each relaxed all the atoms, at a fixed lattice. Each cell is a periodic stack of 200 to 350 atoms or so, and a charge's images are corrected for in a model of layered dielectrics. Each charge has the lowest form that a search found near that site with the charge kept at the defect. Where a level lies outside the stack's gap, one of its charges is only metastable, and may lie several eV over a form that gives its carrier to the bands. A layer's band edges are calculated apart, in the same functional on a k-mesh, and lined up by the potential at its inner atoms. They are the bulk material's, and lack a thin layer's confinement, though a monolayer's are those of the lone sheet. A crystal's have r²SCAN's shift from spin–orbit coupling, which nothing else has, and a glass's lie in the tails of its bands. Against 10 measured levels of dangling bonds at Si and SiC under SiO₂, HSE06 was 0.58 eV off on average (28% of the gap). That failed our check, as it did no better between like cases than predicting no change. On Si its +1/0 levels were on average 0.31 eV too low (28%), and its 0/−1 levels 0.13 eV too high (12%). On SiC those of a C adatom over a second-layer C, which may not be the measured centre, were 2.01 eV too high (62%). Against 46 measured levels of main-group defects in bulk crystals, placed in the middle of such stacks' channels, HSE06 gave a value for 43, and was 0.13 eV off on average (7% of the gap). That missed our marks, but beat predicting no change between like cases. Against 24 measured levels of transition metals placed likewise, HSE06 was 0.18 eV off on average (13% of the gap). That passed our check. Against 9 measured levels in insulators, which are less surely assigned, HSE06 gave a value for 7, and was 0.54 eV off on average (8% of the insulator's calculated gap), mostly too low. That missed our marks, but beat predicting no change between like cases. Against 36 measured valence offsets at insulators, HSE06 was 0.73 eV off on average (36% of their size), mostly too low. That missed our marks, but beat predicting no change between like cases. HSE06's isotropic hyperfine couplings were a median of 22% from 9 measured ones. That missed our marks, but beat predicting no change between like cases. On SiO₂ on strained Si₀.₇₅Ge₀.₂₅(001): The disorder of so small a cell leaves a built-in field of about 0.5 V/nm in the film, in HSE06, which shifts its levels with depth. The alloy's order has two planes of pure Si and two of half Ge in turn, which a trend with depth will follow. The three planes beside interface 2 have no Ge."], "members": [{"member": "in charge 0, 0.0 Å into the amorphous SiO₂ from interface 2, strained Si₀.₇₅Ge₀.₂₅(001) under SiO₂; in charge −1, 0.7 Å into the Si₀.₇₅Ge₀.₂₅ from interface 2, strained Si₀.₇₅Ge₀.₂₅(001) under SiO₂ (started beside Si3)", "note": "In HSE06 these two charges are never the lowest together. A cell of twice the area moves HSE06's energy of charge −2 by +0.21 eV, so the values aren't converged to better than that.", "HSE06": 1.31, "TASK": 0.94, "r²SCAN": 0.99}, {"member": "in charge 0, 6.9 Å into the Si₀.₇₅Ge₀.₂₅ from interface 2, strained Si₀.₇₅Ge₀.₂₅(001) under SiO₂; in charge −1, 8.9 Å into the Si₀.₇₅Ge₀.₂₅ from interface 2, strained Si₀.₇₅Ge₀.₂₅(001) under SiO₂ (started beside Si56)", "note": "In HSE06's charge 0 the added atom has displaced one of the stack's own, which leaves Si56 as the interstitial. The place given is that one's, but the near atoms are centred on the added atom. In HSE06's charge +2, +1, −1 and −2 the added atom has pushed one of the stack's own over 2 Å away. The place given is the added atom's, and the trap may lie several Å from it. A cell of twice the area moves HSE06's energy of charge −1 by +0.25 eV and −2 by +0.30 eV, so the values aren't converged to better than that.", "HSE06": 1.12, "HISS": 1.38, "TASK": 0.98, "r²SCAN": 0.82}]}, {"quantity": "the formation energy of charge −2, in eV, with atoms exchanged with their elements and the Fermi level at the valence edge of Si₀.₇₅Ge₀.₂₅", "methods_and_checks": ["Plane-wave PAW DFT, with waves that fade out about a cutoff of 510 eV and end at 561, the one k-point (¼, ¼, ¼) and 0.01 eV of Gaussian smearing. The meta-GGA r²SCAN and the screened hybrid HSE06 each relaxed all the atoms, at a fixed lattice. Each cell is a periodic stack of 200 to 350 atoms or so, and a charge's images are corrected for in a model of layered dielectrics. Each charge has the lowest form that a search found near that site with the charge kept at the defect. Where a level lies outside the stack's gap, one of its charges is only metastable, and may lie several eV over a form that gives its carrier to the bands. A layer's band edges are calculated apart, in the same functional on a k-mesh, and lined up by the potential at its inner atoms. They are the bulk material's, and lack a thin layer's confinement, though a monolayer's are those of the lone sheet. A crystal's have r²SCAN's shift from spin–orbit coupling, which nothing else has, and a glass's lie in the tails of its bands. Against 10 measured levels of dangling bonds at Si and SiC under SiO₂, HSE06 was 0.58 eV off on average (28% of the gap). That failed our check, as it did no better between like cases than predicting no change. On Si its +1/0 levels were on average 0.31 eV too low (28%), and its 0/−1 levels 0.13 eV too high (12%). On SiC those of a C adatom over a second-layer C, which may not be the measured centre, were 2.01 eV too high (62%). Against 46 measured levels of main-group defects in bulk crystals, placed in the middle of such stacks' channels, HSE06 gave a value for 43, and was 0.13 eV off on average (7% of the gap). That missed our marks, but beat predicting no change between like cases. Against 24 measured levels of transition metals placed likewise, HSE06 was 0.18 eV off on average (13% of the gap). That passed our check. Against 9 measured levels in insulators, which are less surely assigned, HSE06 gave a value for 7, and was 0.54 eV off on average (8% of the insulator's calculated gap), mostly too low. That missed our marks, but beat predicting no change between like cases. Against 36 measured valence offsets at insulators, HSE06 was 0.73 eV off on average (36% of their size), mostly too low. That missed our marks, but beat predicting no change between like cases. HSE06's isotropic hyperfine couplings were a median of 22% from 9 measured ones. That missed our marks, but beat predicting no change between like cases. On SiO₂ on strained Si₀.₇₅Ge₀.₂₅(001): The disorder of so small a cell leaves a built-in field of about 0.5 V/nm in the film, in HSE06, which shifts its levels with depth. The alloy's order has two planes of pure Si and two of half Ge in turn, which a trend with depth will follow. The three planes beside interface 2 have no Ge."], "members": [{"member": "0.6 Å into the Si₀.₇₅Ge₀.₂₅ from interface 2, strained Si₀.₇₅Ge₀.₂₅(001) under SiO₂ (started beside Si3)", "note": "A cell of twice the area moves HSE06's energy of charge −2 by +0.21 eV, so the values aren't converged to better than that.", "HSE06": 5.71, "HISS": 6.61, "r²SCAN": 4.92}, {"member": "8.9 Å into the Si₀.₇₅Ge₀.₂₅ from interface 2, strained Si₀.₇₅Ge₀.₂₅(001) under SiO₂ (started beside Si56)", "note": "In HSE06's charge 0 the added atom has displaced one of the stack's own, which leaves Si56 as the interstitial. The place given is that one's, but the near atoms are centred on the added atom. In HSE06's charge +2, +1, −1 and −2 the added atom has pushed one of the stack's own over 2 Å away. The place given is the added atom's, and the trap may lie several Å from it. A cell of twice the area moves HSE06's energy of charge −1 by +0.25 eV and −2 by +0.30 eV, so the values aren't converged to better than that.", "HSE06": 6.15, "HISS": 7.24, "r²SCAN": 5.54}], "agreement": {"margin": 0.05, "all methods": {"on_each_member's_sign": {"agree": 2, "disagree": 0}, "on_each_pair's_order": {"agree": 1, "disagree": 0}}, "HISS against HSE06": {"on_each_member's_sign": {"agree": 2, "disagree": 0}, "on_each_pair's_order": {"agree": 1, "disagree": 0}, "mean_difference": 0.995, "mean_absolute_difference_as_percent_of_the_mean_size": 16.8, "mean_absolute_difference_in_changes_between_members_as_percent_of_their_mean_size": 43.2}, "r²SCAN against HSE06": {"on_each_member's_sign": {"agree": 2, "disagree": 0}, "on_each_pair's_order": {"agree": 1, "disagree": 0}, "mean_difference": -0.7, "mean_absolute_difference_as_percent_of_the_mean_size": 11.8, "mean_absolute_difference_in_changes_between_members_as_percent_of_their_mean_size": 40.9}}}, {"quantity": "the level −1/−2, in eV over the valence edge of Si₀.₇₅Ge₀.₂₅", "methods_and_checks": ["Plane-wave PAW DFT, with waves that fade out about a cutoff of 510 eV and end at 561, the one k-point (¼, ¼, ¼) and 0.01 eV of Gaussian smearing. The meta-GGA r²SCAN and the screened hybrid HSE06 each relaxed all the atoms, at a fixed lattice. Each cell is a periodic stack of 200 to 350 atoms or so, and a charge's images are corrected for in a model of layered dielectrics. Each charge has the lowest form that a search found near that site with the charge kept at the defect. Where a level lies outside the stack's gap, one of its charges is only metastable, and may lie several eV over a form that gives its carrier to the bands. A layer's band edges are calculated apart, in the same functional on a k-mesh, and lined up by the potential at its inner atoms. They are the bulk material's, and lack a thin layer's confinement, though a monolayer's are those of the lone sheet. A crystal's have r²SCAN's shift from spin–orbit coupling, which nothing else has, and a glass's lie in the tails of its bands. Against 10 measured levels of dangling bonds at Si and SiC under SiO₂, HSE06 was 0.58 eV off on average (28% of the gap). That failed our check, as it did no better between like cases than predicting no change. On Si its +1/0 levels were on average 0.31 eV too low (28%), and its 0/−1 levels 0.13 eV too high (12%). On SiC those of a C adatom over a second-layer C, which may not be the measured centre, were 2.01 eV too high (62%). Against 46 measured levels of main-group defects in bulk crystals, placed in the middle of such stacks' channels, HSE06 gave a value for 43, and was 0.13 eV off on average (7% of the gap). That missed our marks, but beat predicting no change between like cases. Against 24 measured levels of transition metals placed likewise, HSE06 was 0.18 eV off on average (13% of the gap). That passed our check. Against 9 measured levels in insulators, which are less surely assigned, HSE06 gave a value for 7, and was 0.54 eV off on average (8% of the insulator's calculated gap), mostly too low. That missed our marks, but beat predicting no change between like cases. Against 36 measured valence offsets at insulators, HSE06 was 0.73 eV off on average (36% of their size), mostly too low. That missed our marks, but beat predicting no change between like cases. HSE06's isotropic hyperfine couplings were a median of 22% from 9 measured ones. That missed our marks, but beat predicting no change between like cases. On SiO₂ on strained Si₀.₇₅Ge₀.₂₅(001): The disorder of so small a cell leaves a built-in field of about 0.5 V/nm in the film, in HSE06, which shifts its levels with depth. The alloy's order has two planes of pure Si and two of half Ge in turn, which a trend with depth will follow. The three planes beside interface 2 have no Ge."], "members": [{"member": "in charge −1, 0.7 Å into the Si₀.₇₅Ge₀.₂₅ from interface 2, strained Si₀.₇₅Ge₀.₂₅(001) under SiO₂; in charge −2, 0.6 Å into the Si₀.₇₅Ge₀.₂₅ from interface 2, strained Si₀.₇₅Ge₀.₂₅(001) under SiO₂ (started beside Si3)", "note": "In HSE06 these two charges are never the lowest together. A cell of twice the area moves HSE06's energy of charge −2 by +0.21 eV, so the values aren't converged to better than that.", "HSE06": 1.22, "TASK": 1.08, "r²SCAN": 0.88}, {"member": "in charge −1, 8.9 Å into the Si₀.₇₅Ge₀.₂₅ from interface 2, strained Si₀.₇₅Ge₀.₂₅(001) under SiO₂; in charge −2, 8.9 Å into the Si₀.₇₅Ge₀.₂₅ from interface 2, strained Si₀.₇₅Ge₀.₂₅(001) under SiO₂ (started beside Si56)", "note": "In HSE06's charge 0 the added atom has displaced one of the stack's own, which leaves Si56 as the interstitial. The place given is that one's, but the near atoms are centred on the added atom. In HSE06's charge +2, +1, −1 and −2 the added atom has pushed one of the stack's own over 2 Å away. The place given is the added atom's, and the trap may lie several Å from it. A cell of twice the area moves HSE06's energy of charge −1 by +0.25 eV and −2 by +0.30 eV, so the values aren't converged to better than that.", "HSE06": 1.13, "HISS": 1.46, "TASK": 0.98, "r²SCAN": 0.81}]}, {"quantity": "the formation energy of charge −1, in eV, with atoms exchanged with their elements and the Fermi level at the valence edge of Si₀.₇₅Ge₀.₂₅", "methods_and_checks": ["Plane-wave PAW DFT, with waves that fade out about a cutoff of 510 eV and end at 561, the one k-point (¼, ¼, ¼) and 0.01 eV of Gaussian smearing. The meta-GGA r²SCAN and the screened hybrid HSE06 each relaxed all the atoms, at a fixed lattice. Each cell is a periodic stack of 200 to 350 atoms or so, and a charge's images are corrected for in a model of layered dielectrics. Each charge has the lowest form that a search found near that site with the charge kept at the defect. Where a level lies outside the stack's gap, one of its charges is only metastable, and may lie several eV over a form that gives its carrier to the bands. A layer's band edges are calculated apart, in the same functional on a k-mesh, and lined up by the potential at its inner atoms. They are the bulk material's, and lack a thin layer's confinement, though a monolayer's are those of the lone sheet. A crystal's have r²SCAN's shift from spin–orbit coupling, which nothing else has, and a glass's lie in the tails of its bands. Against 10 measured levels of dangling bonds at Si and SiC under SiO₂, HSE06 was 0.58 eV off on average (28% of the gap). That failed our check, as it did no better between like cases than predicting no change. On Si its +1/0 levels were on average 0.31 eV too low (28%), and its 0/−1 levels 0.13 eV too high (12%). On SiC those of a C adatom over a second-layer C, which may not be the measured centre, were 2.01 eV too high (62%). Against 46 measured levels of main-group defects in bulk crystals, placed in the middle of such stacks' channels, HSE06 gave a value for 43, and was 0.13 eV off on average (7% of the gap). That missed our marks, but beat predicting no change between like cases. Against 24 measured levels of transition metals placed likewise, HSE06 was 0.18 eV off on average (13% of the gap). That passed our check. Against 9 measured levels in insulators, which are less surely assigned, HSE06 gave a value for 7, and was 0.54 eV off on average (8% of the insulator's calculated gap), mostly too low. That missed our marks, but beat predicting no change between like cases. Against 36 measured valence offsets at insulators, HSE06 was 0.73 eV off on average (36% of their size), mostly too low. That missed our marks, but beat predicting no change between like cases. HSE06's isotropic hyperfine couplings were a median of 22% from 9 measured ones. That missed our marks, but beat predicting no change between like cases. On SiO₂ on strained Si₀.₇₅Ge₀.₂₅(001): The disorder of so small a cell leaves a built-in field of about 0.5 V/nm in the film, in HSE06, which shifts its levels with depth. The alloy's order has two planes of pure Si and two of half Ge in turn, which a trend with depth will follow. The three planes beside interface 2 have no Ge."], "members": [{"member": "0.7 Å into the Si₀.₇₅Ge₀.₂₅ from interface 2, strained Si₀.₇₅Ge₀.₂₅(001) under SiO₂ (started beside Si3)", "note": "A cell of twice the area moves HSE06's energy of charge −2 by +0.21 eV, so the values aren't converged to better than that.", "HSE06": 4.48, "HISS": 4.97, "r²SCAN": 4.04}, {"member": "8.9 Å into the Si₀.₇₅Ge₀.₂₅ from interface 2, strained Si₀.₇₅Ge₀.₂₅(001) under SiO₂ (started beside Si56)", "note": "In HSE06's charge 0 the added atom has displaced one of the stack's own, which leaves Si56 as the interstitial. The place given is that one's, but the near atoms are centred on the added atom. In HSE06's charge +2, +1, −1 and −2 the added atom has pushed one of the stack's own over 2 Å away. The place given is the added atom's, and the trap may lie several Å from it. A cell of twice the area moves HSE06's energy of charge −1 by +0.25 eV and −2 by +0.30 eV, so the values aren't converged to better than that.", "HSE06": 5.03, "HISS": 5.79, "r²SCAN": 4.72}], "agreement": {"margin": 0.05, "all methods": {"on_each_member's_sign": {"agree": 2, "disagree": 0}, "on_each_pair's_order": {"agree": 1, "disagree": 0}}, "HISS against HSE06": {"on_each_member's_sign": {"agree": 2, "disagree": 0}, "on_each_pair's_order": {"agree": 1, "disagree": 0}, "mean_difference": 0.625, "mean_absolute_difference_as_percent_of_the_mean_size": 13.1, "mean_absolute_difference_in_changes_between_members_as_percent_of_their_mean_size": 49.1}, "r²SCAN against HSE06": {"on_each_member's_sign": {"agree": 2, "disagree": 0}, "on_each_pair's_order": {"agree": 1, "disagree": 0}, "mean_difference": -0.375, "mean_absolute_difference_as_percent_of_the_mean_size": 7.9, "mean_absolute_difference_in_changes_between_members_as_percent_of_their_mean_size": 23.6}}}]}